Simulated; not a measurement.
{"formula": "EuB2S4", "space_group": "P2_1/c", "property": "Mössbauer parameters", "of": {"nucleus": "151Eu"}, "method": {"name": "r²SCAN", "program": "dft", "known_error": "In our tests its isomer shifts missed 26 measured ones by 1.3 mm/s on average, of a range of 14."}, "notes": ["The parameters are for atoms at rest. Velocities are for the γ ray of 21.54 keV. The coupling is eQVzz, for the ground level's tabulated quadrupole moment Q of +903 mb (Stone, IAEA, INDC(NDS)-0833, 2021).", "The isomer shift is against EuF₃, from the density at the nucleus by a straight line that is fitted to the measured shifts of 26 sites. It spreads the shifts of Eu(II) about half as widely again as they are measured. For Eu(III) it has held only in oxides and a fluoride. Beside Cl and Br, r²SCAN left that ion partly divalent, and its shift 4 mm/s too low. We haven't compared this nucleus's calculated couplings with measured ones.", "Spin–orbit coupling is left out, which can move the gradients at and beside Eu. In our tests it moved some heavy elements' by next to nothing, and Bi's in Bi₂Se₃ by over half.", "The gradients are those of the magnetic state, whose order, uneven filling of the orbitals or slight distortion can give a site a gradient or an asymmetry that the structure's symmetry forbids.", "The remaining notes are on the crystal's structure and ground state.", "r²SCAN can make the volume of a compound of divalent Eu 5% too small.", "r²SCAN puts europium's filled 4f states too high, so the real gap may be much wider than r²SCAN's.", "r²SCAN can choose the wrong magnetic order, or give one to a crystal that really has none."], "values": {"sites": {"Eu": {"isomer_shift_mm_per_s": -13.4, "quadrupole_coupling_mm_per_s": -8.33, "Vzz_1e21_V_per_m2": -6.63, "asymmetry": 0.34, "Vzz_axis": "at 37° to its shortest bond (to S)"}}}, "structure": {"cell": {"a": 6.427, "b": 14.094, "c": 6.101, "beta": 109.85}, "sites": [["Eu", "4e", 0.189, 0.1032, 0.3007], ["B", "4e", 0.2697, 0.7273, 0.8247], ["B", "4e", 0.4671, 0.5836, 0.5729], ["S", "4e", 0.0821, 0.7395, 0.0106], ["S", "4e", 0.2629, 0.0067, 0.8584], ["S", "4e", 0.3728, 0.5984, 0.8365], ["S", "4e", 0.4696, 0.1963, 0.0566]], "relaxed_in": "r²SCAN", "starting_structure": "a measured one from the Crystallography Open Database"}, "ground_state": {"method": "r²SCAN", "program": "dft", "energy_above_hull_meV_per_atom": 0, "magnetic_order": "ferromagnetic"}, "notes_on_the_results": {"notes": ["No hyperfine field is given, since in our tests at Eu and Gd its contact part was 3 to 8 times the whole measured field."]}, "run_times": {"this_property": ["r²SCAN single point with electric field gradients (28 atoms, 96 k-points, spin-polarised): 65 s on 16 vCPUs (AMD EPYC)."]}}